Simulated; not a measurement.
{"formula": "PbGeTe2", "space_group": "R-3m", "property": "electric field gradients and quadrupole couplings", "method": {"name": "r²SCAN+rVV10", "program": "dft", "known_error": "In our tests on 74 crystals, 83 quadrupole couplings of various elements lay typically 10% from the measured ones, and within 25% four times in five, though small ones can be far off."}, "notes": ["The gradients are for atoms at rest. Vzz is the tensor's principal value of largest size. A coupling is the size of eQVzz/h, for the isotope's tabulated quadrupole moment Q (Stone, IAEA, INDC(NDS)-0833, 2021).", "Spin–orbit coupling is left out, which can move the gradients at and beside Pb and Te. In our tests it moved some heavy elements' by next to nothing, and Bi's in Bi₂Se₃ by over half.", "We haven't compared a gradient at Pb with measurement, so the known error doesn't cover it.", "The remaining notes are on the crystal's structure and ground state.", "The ground state's two gaps alone don't show whether spin–orbit coupling has inverted the bands.", "Without spin–orbit coupling, the gap in r²SCAN+rVV10 of a compound of Pb, Bi or Po can be far wider than the real one, as it is in PbTe and Bi₂Te₃.", "With spin–orbit coupling a gap in r²SCAN+rVV10 is usually too narrow, unless the bands are inverted, so it needn't be nearer the real one than the gap without."], "structure": {"cell": {"a": 4.377, "c": 21.758}, "sites": [["Pb", "3a", 0, 0, 0], ["Ge", "3b", 0, 0, 0.5], ["Te", "6c", 0, 0, 0.2415]], "relaxed_in": "r²SCAN+rVV10", "starting_structure": "a calculated one from the Alexandria database"}, "values": {"sites": {"Pb": {"Vzz_1e21_V_per_m2": -2.21, "asymmetry": 0.0}, "Ge": {"Vzz_1e21_V_per_m2": 0.139, "asymmetry": 0.0, "Vzz_axis": "along c", "isotope": "73Ge", "quadrupole_coupling_size_MHz": 0.659, "highest_NQR_line_MHz": 0.11}, "Te": {"Vzz_1e21_V_per_m2": 0.017, "asymmetry": 0.0}}}, "ground_state": {"method": "r²SCAN+rVV10", "program": "dft", "energy_above_hull_meV_per_atom": 50, "magnetic_order": "none"}, "notes_on_the_results": {"notes": ["By Löwdin's projections, Ge's p orbital along the axis of Vzz holds 0.70 electrons, and the two across it 0.70 each on average. These counts move charge from anions to cations, so they compare only between sites with like neighbours, and to about 0.03 electron. In our tests an imbalance of under 0.2 electron followed the gradient poorly."]}, "run_times": {"this_property": ["r²SCAN+rVV10 single point with electric field gradients (4 atoms, 392 k-points): 15 s on 4 vCPUs (Intel Xeon).", "r²SCAN+rVV10 single point (4 atoms, 392 k-points): 16 s on 4 vCPUs (Intel Xeon).", "Together these used 2.1 vCPU-minutes."]}}